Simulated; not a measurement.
{"formula": "Y2SiP", "space_group": "Cmcm", "property": "Bader charges", "method": {"name": "r²SCAN, with Bader's analysis of the density", "program": "our DFT code", "known_error": "In our tests on over 100 crystals, our DFT code's and VASP's mean charges of an element differed by 0.01 e in the median, and by about 0.3 e at most, in perchlorates, where our DFT code's match a calculation with all the electrons."}, "notes": ["Sites are numbered by element in the order of the structure's list, and are given only where an element's atoms differ by 0.05 e or more.", "A Bader charge is not an oxidation state: in a salt it's usually smaller, and in an alloy it also counts how the atoms share the space.", "Our own script averages the atoms' charges, and gives any maximum of the density on a bond between two like atoms of a non-metal or metalloid to those atoms.", "Electrons between the atoms, as in an electride, count as an atom's unless the density has a maximum there."], "values": {"mean_charges_e": {"Y": 1.7, "Si": -1.42, "P": -1.98}, "charges_of_unlike_sites_e": {"Y1": 1.59, "Y2": 1.8}, "mean_basin_volumes_Å3": {"Y": 15.9, "Si": 27.1, "P": 31.2}}, "structure": {"cell": {"a": 4.153, "b": 22.214, "c": 3.907}, "sites": [["Y", "4c", 0, 0.0661, 0.25], ["Y", "4c", 0, 0.3131, 0.25], ["Si", "4c", 0, 0.4637, 0.25], ["P", "4c", 0, 0.1879, 0.25]], "relaxed_in": "r²SCAN", "starting_structure": "a calculated one from the Alexandria database"}, "ground_state": {"method": "r²SCAN", "program": "our DFT code", "energy_above_hull_meV_per_atom": 19, "magnetic_order": "none"}, "run_times": {"this_property": ["Our DFT code, r²SCAN single point with Bader charges (8 atoms, 528 k-points): 21 s on 4 vCPUs (AMD EPYC)."]}}